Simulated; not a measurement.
{"formula": "Y8P4Se3S", "space_group": "R-3m", "property": "relaxed structure and formation energy", "method": {"name": "r²SCAN", "program": "dft", "known_error": "On compounds other than oxides and halides in our tests, it missed measured formation enthalpies by 0.06 eV per atom and volumes by 1.6% on average. Its competing phases and elements may have used any of our builds. Put on one zero, their energies agreed within 0.13 meV per atom in nine of ten, but about one magnetic run in fifty ended in another state."}, "notes": ["A learned potential took the relaxation's first steps, and DFT finished it. No distortion of lower symmetry was looked for, except any that an order of spins or orbitals brings, so the crystal may be unstable against one.", "The hull is built from a list of measured and predicted phases of these elements, in the same method. Most of those were relaxed by a learned potential and then loosely by DFT, which in a few left the potential's cell as it was.", "In our tests the cohesive energies of 22 transition metals missed by 0.4 eV per atom on average, and a compound carries its elements' errors in proportion.", "The states at the Fermi level are averaged over about 0.1 eV.", "A label such as Y1 counts that element's sites, in the structure's order.", "The formation energy is relative to hcp Y (ferromagnetic in r²SCAN, unlike the real metal; the moments lower that metal by about 40 meV per Y atom), black P (measured enthalpies usually start from red P or else from white P, which lies higher), trigonal Se and orthorhombic S₈.", "Our list of phases has no other structure of this formula, so none was compared."], "values": {"formation_energy_eV_per_atom": -2.067, "energy_above_hull_meV_per_atom": 4, "cohesive_energy_eV_per_atom": 5.63, "band_gap_eV": 0.0, "states_at_fermi_level_per_eV_per_atom": 0.35, "unenhanced_sommerfeld_coefficient_mJ_per_K2_per_mol_of_atoms": 0.83, "density_g_per_cm3": 4.95, "volume_Å3_per_atom": 23.14, "magnetic_order": "none", "dimensions_of_bonding": 3, "is_polar": false, "nearest_neighbours_Å": {"Y–P": 2.77, "Y–S": 2.9, "Y–Se": 2.93}, "neighbours": {"Y1": "3 P at 2.77 Å and 3 Se at 2.94 Å [YP₃Se₃ octahedron, angles 86 to 93°]", "Y2": "3 P (2 at 2.77 and 1 at 2.81 Å), 1 S at 2.90 Å and 2 Se at 2.93 Å [YP₃SSe₂ octahedron, angles 86 to 93°]", "P1": "6 Y at 2.81 Å", "P2": "6 Y at 2.77 Å", "Se": "6 Y (4 at 2.93 and 2 at 2.94 Å)", "S": "6 Y at 2.90 Å"}, "shortest_distances_of_other_pairs_Å": {"Y–Y": 3.82}, "lowest_mixture_of_other_formulas": [{"formula": "Y2PSe", "space_group": "R-3m", "share_of_atoms": 0.75, "formation_energy_eV_per_atom": -2.048, "structure_is_by_analogy": true}, {"formula": "Y2PS", "space_group": "R-3m", "share_of_atoms": 0.25, "formation_energy_eV_per_atom": -2.142, "structure_is_from": "the Materials Project"}], "energy_above_that_mixture_meV_per_atom": 4}, "structure": {"cell": {"a": 8.021, "c": 19.932}, "sites": [["Y", "6c", 0, 0, 0.2573], ["Y", "18h", 0.1645, 0.8355, 0.5894], ["P", "3a", 0, 0, 0], ["P", "9e", 0.5, 0, 0], ["Se", "9d", 0.5, 0, 0.5], ["S", "3b", 0, 0, 0.5]], "relaxed_in": "r²SCAN", "before_relaxation": {"source": "a calculated one from the Alexandria database", "space_group": "R-3m", "cell": {"a": 8.03, "c": 19.973}, "sites": [["Y", "6c", 0, 0, 0.2572], ["Y", "18h", 0.1645, 0.8355, 0.5893], ["P", "3a", 0, 0, 0], ["P", "9e", 0.5, 0, 0], ["Se", "9d", 0.5, 0, 0.5], ["S", "3b", 0, 0, 0.5]]}}, "notes_on_the_results": {"notes": ["Through its 3 P and 3 Se, Y1 shares edges with 12 Y, and corners with 6 Y (Y–P/Se–Y 180°). Through its 3 P, 2 Se and 1 S, Y2 shares edges with 12 Y, and corners with 6 Y (Y–P/S/Se–Y 180°).", "No lower state came from starting with parallel spins."]}, "run_times": {"relaxation_and_ground_state": ["The learned potential PET-MAD, first guess at the structure, which DFT may not use (16 atoms): 16 s on 4 vCPUs (AMD EPYC).", "r²SCAN single point, 2 runs (16 atoms): 11 s (108 k-points, light settings) and 26 s (3×3×3 k-mesh, spin-polarised) on 4 vCPUs.", "r²SCAN single point, 3 runs (16 atoms): from 8 s (108 k-points, spin-polarised, light settings) to 24 s (700 k-points) on 16 vCPUs (AMD EPYC), summing to 41 s.", "r²SCAN relaxation (16 atoms, 5×5×5 k-mesh, 4 steps): 10 s on 16 vCPUs (AMD EPYC).", "r²SCAN single point with band energies (16 atoms, 5×5×5 k-mesh, bands at 65 k-points): 14 s on 16 vCPUs (AMD EPYC).", "Together these used 21 vCPU-minutes."]}}